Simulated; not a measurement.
{"material": "Bi(0001) on V-ended SrVO₃(001) (cubic perovskite structure)", "family": "metal films on metallic oxides", "design": {"metal": "Bi(0001)", "substrate": "SrVO3(001):V"}, "interface": "Bi(0001) on V-ended SrVO₃(001) (cubic perovskite structure)", "metal_structure": "α-arsenic", "model": "A clean film on a clean face, at 0 K. It is strained to a common cell with at least six of its atoms to a layer, and never to a smaller one or a multiple of that, even where the two lattices match, so it usually meets the face at many different sites. The work of adhesion is the work to part them, or twice the metal's surface energy if that is less. The contact angle follows from it by the Young–Dupré equation.", "method": "r²SCAN+rVV10 with PAW at 450 eV, in the DFT code. The learned potential PET-MAD searched for the face's reconstruction and the film's placing, and DFT relaxed the lowest that it found, with the ceramic's lower half held and the film's outer layers rigid. There is no dipole correction. Each material's crystal and surface energy, and an insulator's band edges, were calculated once beforehand, and aren't among this design's timed runs.", "check_against_measurements": {"summary": "No measurement of wetting was found for these crystals, so the values are unchecked. On insulating oxides and halides, the same method's changes were 0.73 J/m² off, against 0.84 for predicting none.", "properties": {}}, "warnings": ["This face's ending names its highest atoms, or an ionic crystal's highest cation, which needn't make up its whole outer plane.", "There is no spin–orbit coupling, which weakens the bonds of metallic bismuth, and lowers the conduction edge of a compound of lead or bismuth."], "caution": "Some of these results are doubtful; see the notes after them.", "work_of_adhesion_J_per_m2": 0.49, "work_to_part_J_per_m2": 0.49, "work_to_part_before_sides_relax_J_per_m2": 0.54, "work_to_part_by_PET_MAD_J_per_m2": 0.22, "given_back_as_sides_relax_J_per_m2": {"film": 0.01, "ceramic": 0.04}, "contact_angle_degrees": 55, "metal_surface_energy_J_per_m2": 0.31, "ceramic_surface_energy_mean_of_both_faces_J_per_m2": 1.51, "first_layer_above_highest_ceramic_atom_angstrom": 2.87, "first_layer_to_nearest_ceramic_atom": {"Bi–Sr": {"least_angstrom": 4.98, "mean_angstrom": 5.18, "film_atoms": 6, "film_atoms_near_the_least": 5, "near_means_within_angstrom": 0.35}, "Bi–O": {"least_angstrom": 2.92, "mean_angstrom": 3.13, "film_atoms": 6, "film_atoms_near_the_least": 4, "near_means_within_angstrom": 0.35}, "Bi–V": {"least_angstrom": 3.0, "mean_angstrom": 3.16, "film_atoms": 6, "film_atoms_near_the_least": 5, "near_means_within_angstrom": 0.35}}, "in_the_top_angstrom_of_a_cell_of_the_bare_face": "2 O and 1 V", "area_angstrom2": 102.0, "film_principal_strains": [0.022, -0.0599], "angle_as_laid_between_film_shortest_in_plane_bond_and_face_shortest_repeat_degrees": 0.0, "k_mesh": [3, 2, 1], "crystals": ["SrVO₃ is indexed in Pm-3m, with a = 3.818 Å, as DFT relaxed it. It started from the Crystallography Open Database's entry 1512117, which PET-MAD relaxed first.", "Bi is indexed in R-3m, with a = 4.521 Å, c = 12.034 Å, as DFT relaxed it. It started from the Crystallography Open Database's entry 9009658, which PET-MAD relaxed first."], "structure_relaxed_by_PET_MAD": {"cell_angstrom": [[3.818, 7.636, 0.0], [-11.453, 3.818, 0.0], [0.0, 0.0, 33.7]], "elements": ["Sr", "Sr", "Sr", "Sr", "Sr", "Sr", "Sr", "O", "O", "O", "O", "O", "O", "O", "V", "V", "V", "V", "V", "V", "V", "O", "O", "O", "O", "O", "O", "O", "O", "O", "O", "O", "O", "O", "O", "Sr", "Sr", "Sr", "Sr", "Sr", "Sr", "Sr", "O", "O", "O", "O", "O", "O", "O", "V", "V", "V", "V", "V", "V", "V", "O", "O", "O", "O", "O", "O", "O", "O", "O", "O", "O", "O", "O", "O", "Sr", "Sr", "Sr", "Sr", "Sr", "Sr", "Sr", "O", "O", "O", "O", "O", "O", "O", "V", "V", "V", "V", "V", "V", "V", "O", "O", "O", "O", "O", "O", "O", "O", "O", "O", "O", "O", "O", "O", "Bi", "Bi", "Bi", "Bi", "Bi", "Bi", "Bi", "Bi", "Bi", "Bi", "Bi", "Bi", "Bi", "Bi", "Bi", "Bi", "Bi", "Bi", "Bi", "Bi", "Bi", "Bi", "Bi", "Bi", "Bi", "Bi", "Bi", "Bi", "Bi", "Bi", "Bi", "Bi", "Bi", "Bi", "Bi", "Bi"], "positions_angstrom": [[-7.636, 3.818, 5.658], [-7.636, 7.636, 5.658], [-3.818, 3.818, 5.658], [-3.818, 7.636, 5.658], [0.0, 0.0, 5.658], [0.0, 3.818, 5.658], [0.0, 7.636, 5.658], [-5.726, 5.727, 5.5], [-5.726, 9.545, 5.5], [-1.909, 5.727, 5.5], [-5.726, 1.909, 5.5], [-9.544, 5.727, 5.5], [1.909, 5.727, 5.5], [-1.909, 1.909, 5.5], [-5.726, 5.727, 7.398], [-5.726, 9.545, 7.398], [-1.908, 5.727, 7.398], [-5.726, 1.909, 7.398], [-9.544, 5.727, 7.398], [1.909, 5.727, 7.398], [-1.908, 1.909, 7.398], [-7.636, 5.727, 7.411], [-7.636, 9.545, 7.411], [-3.818, 5.727, 7.411], [-3.818, 9.545, 7.411], [0.0, 1.909, 7.411], [0.0, 5.727, 7.411], [-3.818, 1.909, 7.411], [-5.726, 3.818, 7.411], [-5.726, 7.636, 7.411], [-1.908, 3.818, 7.411], [-1.908, 7.636, 7.411], [-9.544, 3.818, 7.411], [-9.544, 7.636, 7.411], [1.909, 7.636, 7.411], [-7.636, 3.818, 9.326], [-7.636, 7.636, 9.326], [-3.818, 3.818, 9.326], [-3.818, 7.636, 9.326], [0.0, 0.0, 9.326], [-0.0, 3.818, 9.326], [-0.0, 7.636, 9.326], [-5.727, 5.727, 9.326], [-5.727, 9.545, 9.326], [-1.909, 5.727, 9.326], [-5.727, 1.909, 9.326], [-9.545, 5.727, 9.326], [1.909, 5.727, 9.326], [-1.909, 1.909, 9.326], [-5.724, 5.724, 11.243], [-5.73, 9.542, 11.224], [-1.907, 5.728, 11.234], [-5.733, 1.905, 11.238], [-9.544, 5.725, 11.246], [1.91, 5.729, 11.222], [-1.913, 1.91, 11.245], [-7.634, 5.726, 11.25], [-7.635, 9.546, 11.227], [-3.818, 5.726, 11.252], [-3.819, 9.545, 11.244], [0.001, 1.911, 11.248], [0.0, 5.728, 11.238], [-3.819, 1.911, 11.25], [-5.727, 3.817, 11.251], [-5.726, 7.632, 11.247], [-1.909, 3.82, 11.246], [-1.91, 7.636, 11.244], [-9.543, 3.821, 11.244], [1.911, 3.816, 11.244], [1.909, 7.641, 11.24], [-7.634, 3.829, 13.214], [-7.644, 7.65, 13.199], [-3.822, 3.829, 13.211], [-3.824, 7.645, 13.218], [-11.45, 3.841, 13.2], [-0.006, 3.838, 13.2], [-0.002, 7.649, 13.211], [-5.724, 5.706, 13.193], [-5.748, 9.532, 13.153], [-1.893, 5.723, 13.173], [-5.737, 1.891, 13.18], [-9.543, 5.715, 13.184], [1.922, 5.727, 13.14], [-1.91, 1.912, 13.178], [-5.818, 5.79, 15.024], [-5.704, 9.623, 14.957], [-1.982, 5.766, 14.989], [-1.834, 9.589, 15.002], [-9.578, 5.81, 15.026], [1.896, 5.81, 14.946], [-1.862, 1.964, 15.016], [-7.618, 5.699, 15.092], [-7.656, 9.522, 15.037], [-3.758, 5.704, 15.081], [-3.902, 9.512, 15.05], [-0.004, 1.916, 15.086], [0.088, 5.712, 15.049], [-3.852, 1.904, 15.077], [-5.742, 3.756, 15.103], [-5.742, 7.573, 15.098], [-1.893, 3.801, 15.087], [-1.894, 7.596, 15.096], [-9.57, 3.769, 15.083], [-9.53, 7.589, 15.087], [1.927, 7.624, 15.065], [-2.432, 1.871, 18.094], [-0.675, 5.655, 18.114], [-5.132, 5.693, 18.133], [-9.509, 5.702, 18.139], [-3.034, 9.489, 18.071], [-7.554, 9.454, 18.12], [-0.319, 3.146, 19.776], [1.574, 6.949, 19.68], [-2.904, 6.969, 19.728], [-7.343, 6.957, 19.802], [-4.723, 3.15, 19.724], [-5.36, 10.776, 19.699], [0.245, 0.494, 22.576], [2.154, 4.312, 22.576], [-2.3, 4.312, 22.576], [-6.755, 4.312, 22.576], [-0.392, 8.13, 22.576], [-4.846, 8.13, 22.576], [-2.088, 1.767, 24.189], [-0.18, 5.584, 24.189], [-4.634, 5.584, 24.189], [-9.088, 5.584, 24.189], [-2.725, 9.402, 24.189], [-7.179, 9.402, 24.189], [0.033, 3.039, 26.587], [1.942, 6.857, 26.587], [-2.513, 6.857, 26.587], [-6.967, 6.857, 26.587], [-4.422, 3.039, 26.587], [-5.058, 10.675, 26.587], [0.245, 0.494, 28.2], [2.154, 4.312, 28.2], [-2.3, 4.312, 28.2], [-6.755, 4.312, 28.2], [-0.392, 8.13, 28.2], [-4.846, 8.13, 28.2]]}, "structure_relaxed_by_DFT": {"cell_angstrom": [[3.818, 7.636, 0.0], [-11.453, 3.818, 0.0], [0.0, 0.0, 33.7]], "elements": ["Sr", "Sr", "Sr", "Sr", "Sr", "Sr", "Sr", "O", "O", "O", "O", "O", "O", "O", "V", "V", "V", "V", "V", "V", "V", "O", "O", "O", "O", "O", "O", "O", "O", "O", "O", "O", "O", "O", "O", "Sr", "Sr", "Sr", "Sr", "Sr", "Sr", "Sr", "O", "O", "O", "O", "O", "O", "O", "V", "V", "V", "V", "V", "V", "V", "O", "O", "O", "O", "O", "O", "O", "O", "O", "O", "O", "O", "O", "O", "Sr", "Sr", "Sr", "Sr", "Sr", "Sr", "Sr", "O", "O", "O", "O", "O", "O", "O", "V", "V", "V", "V", "V", "V", "V", "O", "O", "O", "O", "O", "O", "O", "O", "O", "O", "O", "O", "O", "O", "Bi", "Bi", "Bi", "Bi", "Bi", "Bi", "Bi", "Bi", "Bi", "Bi", "Bi", "Bi", "Bi", "Bi", "Bi", "Bi", "Bi", "Bi", "Bi", "Bi", "Bi", "Bi", "Bi", "Bi", "Bi", "Bi", "Bi", "Bi", "Bi", "Bi", "Bi", "Bi", "Bi", "Bi", "Bi", "Bi"], "positions_angstrom": [[-7.636, 3.818, 5.658], [-7.636, 7.636, 5.658], [-3.818, 3.818, 5.658], [-3.818, 7.636, 5.658], [0.0, 0.0, 5.658], [0.0, 3.818, 5.658], [0.0, 7.636, 5.658], [-5.726, 5.727, 5.5], [-5.726, 9.545, 5.5], [-1.909, 5.727, 5.5], [-5.726, 1.909, 5.5], [-9.544, 5.727, 5.5], [1.909, 5.727, 5.5], [-1.909, 1.909, 5.5], [-5.726, 5.727, 7.398], [-5.726, 9.545, 7.398], [-1.908, 5.727, 7.398], [-5.726, 1.909, 7.398], [-9.544, 5.727, 7.398], [1.909, 5.727, 7.398], [-1.908, 1.909, 7.398], [-7.636, 5.727, 7.411], [-7.636, 9.545, 7.411], [-3.818, 5.727, 7.411], [-3.818, 9.545, 7.411], [0.0, 1.909, 7.411], [0.0, 5.727, 7.411], [-3.818, 1.909, 7.411], [-5.726, 3.818, 7.411], [-5.726, 7.636, 7.411], [-1.908, 3.818, 7.411], [-1.908, 7.636, 7.411], [-9.544, 3.818, 7.411], [-9.544, 7.636, 7.411], [1.909, 7.636, 7.411], [-7.636, 3.818, 9.326], [-7.636, 7.636, 9.326], [-3.818, 3.818, 9.326], [-3.818, 7.636, 9.326], [0.0, 0.0, 9.326], [0.0, 3.818, 9.326], [0.0, 7.636, 9.326], [-5.727, 5.727, 9.326], [-5.727, 9.545, 9.326], [-1.909, 5.727, 9.326], [-5.727, 1.909, 9.326], [-9.545, 5.727, 9.326], [1.909, 5.727, 9.326], [-1.909, 1.909, 9.326], [-5.72, 5.727, 11.234], [-5.728, 9.544, 11.215], [-1.904, 5.727, 11.219], [-5.731, 1.908, 11.228], [-9.541, 5.726, 11.244], [1.91, 5.727, 11.207], [-1.912, 1.908, 11.24], [-7.632, 5.726, 11.246], [-7.636, 9.545, 11.228], [-3.815, 5.726, 11.244], [-3.818, 9.545, 11.238], [0.001, 1.91, 11.245], [0.002, 5.727, 11.229], [-3.819, 1.91, 11.246], [-5.726, 3.817, 11.244], [-5.724, 7.634, 11.236], [-1.909, 3.818, 11.239], [-1.909, 7.636, 11.239], [-9.543, 3.817, 11.24], [1.911, 3.816, 11.236], [1.908, 7.637, 11.236], [-7.63, 3.831, 13.206], [-7.636, 7.639, 13.2], [-3.816, 3.828, 13.204], [-3.818, 7.644, 13.209], [-11.444, 3.833, 13.2], [-0.0, 3.822, 13.194], [0.001, 7.652, 13.203], [-5.713, 5.726, 13.166], [-5.742, 9.534, 13.141], [-1.886, 5.72, 13.152], [-5.742, 1.901, 13.162], [-9.538, 5.723, 13.162], [1.911, 5.72, 13.126], [-1.909, 1.908, 13.159], [-5.789, 5.766, 14.997], [-5.688, 9.58, 14.936], [-1.954, 5.758, 14.954], [-1.841, 9.586, 14.982], [-9.564, 5.768, 15.015], [1.902, 5.763, 14.905], [-1.857, 1.945, 15.003], [-7.605, 5.722, 15.077], [-7.664, 9.544, 14.988], [-3.762, 5.72, 15.044], [-3.864, 9.541, 15.022], [0.002, 1.911, 15.077], [0.05, 5.72, 15.004], [-3.852, 1.914, 15.06], [-5.728, 3.799, 15.069], [-5.728, 7.625, 15.07], [-1.896, 3.799, 15.07], [-1.895, 7.61, 15.07], [-9.551, 3.789, 15.062], [-9.535, 7.621, 15.066], [1.915, 7.619, 15.044], [-2.359, 1.778, 17.972], [-0.544, 5.538, 17.908], [-4.98, 5.606, 17.97], [-9.4, 5.627, 18.012], [-2.953, 9.386, 17.909], [-7.385, 9.329, 17.883], [-0.217, 3.06, 19.634], [1.722, 6.824, 19.484], [-2.748, 6.872, 19.58], [-7.196, 6.871, 19.645], [-4.644, 3.06, 19.582], [-5.26, 10.69, 19.554], [0.191, 0.484, 22.114], [2.1, 4.302, 22.114], [-2.354, 4.302, 22.114], [-6.808, 4.302, 22.114], [-0.445, 8.12, 22.114], [-4.899, 8.12, 22.114], [-2.142, 1.757, 23.727], [-0.233, 5.575, 23.727], [-4.687, 5.575, 23.727], [-9.141, 5.575, 23.727], [-2.778, 9.393, 23.727], [-7.232, 9.393, 23.727], [-0.021, 3.03, 26.126], [1.888, 6.847, 26.126], [-2.566, 6.847, 26.126], [-7.02, 6.847, 26.126], [-4.475, 3.03, 26.126], [-5.111, 10.665, 26.126], [0.191, 0.484, 27.738], [2.1, 4.302, 27.738], [-2.354, 4.302, 27.738], [-6.808, 4.302, 27.738], [-0.445, 8.12, 27.738], [-4.899, 8.12, 27.738]]}, "notes_on_the_results": {"known_limit": "There is no Hubbard U, and no spin unless the metal is a magnet, so the oxide's metal ions at the cut face may be poorly described. "}, "run_times": ["search of a film's placings with PET-MAD (141 atoms): 194 s on 16 vCPUs (AMD EPYC).", "r²SCAN+rVV10 relaxation of a slab, 5 runs (36 to 141 atoms): 38 to 995 s each on 16 vCPUs (AMD EPYC)."]}